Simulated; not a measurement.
{"step": "CH2CCHN* → CH2CCN* + H*", "face": "θ-CuAl₂(101)", "about": "Part of a network of reactions for the thermal atomic layer deposition of CuAl2 on itself. The slab was cut from the crystal at rev-vdW-DF2's lattice (a = 6.044, c = 4.870 Å), and is 6.3 Å thick, with its lowest 42% of atoms held and Al and Cu outermost. In rev-vdW-DF2 its surface energy is 20% above that of the lowest face that was tried, (001), at chemical potentials midway between those of the film's equilibria with its two neighbouring solids. In rev-vdW-DF2's tests of this slab with Cl, CO and an adatom, a finer k-mesh than the energies' moved an energy of adsorption by up to 0.03 eV (2.5%), a wider cell (where the site was the same) by 0.01 eV (1.1%), and more held layers by 0.11 eV (10.4%), where the percentages are of those energies' mean size. By rev-vdW-DF2's static energies this ending would take up more Al even at the film's Al-poor limit, so a lone fragment here binds to a face that would probably be partly covered. The film is taken to be this form of the crystal, though it may grow in another, or be amorphous.", "method": "Plane-wave PAW DFT in our DFT code. rev-vdW-DF2 made the structures and vibrations, from starts that learned potentials proposed, and r²SCAN+rVV10, optB88-vdW and RPBE are single points on those structures. optB88-vdW is close kin to rev-vdW-DF2, so their agreement shows little, and RPBE has no dispersion, so it binds large fragments too weakly. A star marks what is adsorbed. Each fragment is alone in its cell on a clean face, where a film that grows is crowded and rough. Energies are electronic, with no zero-point energy unless they say so. The slab is Al48Cu24, with its lowest 30 atoms held, in a cell of 1.41 nm² by 22.5 Å, with a dipole correction. Its k-mesh is 2×2 shifted for structures and 3×3 shifted for energies, which are extrapolated from a Gaussian smearing of 0.2 eV. Each energy had a search for lower electronic states. rev-vdW-DF2's also tested for a magnet, and the other methods have spin only where it found one. Wavenumbers are with the slab held still, so by the reduced mass the stretch of a bond to one of its atoms is too low, by up to about half where that atom is much the lighter. Reactants and products are each at their lowest found, and apart, from runs that aren't among those timed here. Atoms count as bonded within 1.22 times the sum of their covalent radii plus 0.1 Å, and hollows of different stacking aren't told apart.", "search": "The learned potential PET-MAD began 18 scans and 40 guesses with the bonds half made, and refined the lowest, which it also tried at 24 other places. Another learned potential climbed from 32 copies of the lowest tops. DFT tried 1 of the lowest paths, and a lower one may exist. Moves between sites and conformers are taken to be faster than the step. One calculator jumped between all these structures, which is the likely cause of any warning on its trajectory's energy.", "known_errors": ["Against 15 barriers of small molecules on Ru, Rh, Ir and NiAl, derived from measurements (three are those of functionals that match molecular beams, one of them RPBE), the mean absolute error was 0.41 eV (46% of the mean size) in rev-vdW-DF2, 0.50 (55%) in r²SCAN+rVV10, 0.35 (39%) in optB88-vdW and 0.16 (18%) in RPBE. On average rev-vdW-DF2 put the 7 from the gas 0.56 eV (77%) too low, the 5 splittings on the surface 0.29 eV (31%) too low and the 3 recombinations 0.28 eV (22%) too high. In rev-vdW-DF2, 29 differences between them of over 0.2 eV (0.87 on average) were 58% off, and 86% had the right sign. So rev-vdW-DF2 missed our pass mark (0.2 eV and 25%, with differences under 50% off and 85% right in sign). RPBE met it. Trends between faces are barely tested. No measured case had a halogen, a precursor or a large ligand, or was on Mo or a silicide.", "A random 162 steps were searched again on PET-MAD alone, about three times as hard and from another seed. In rev-vdW-DF2 its top was over 0.1 eV lower (about 14% of a typical barrier) in 24, and that much higher in 11. Only 10 of the lower ones were converged saddles that lead to the products, and those were at most 0.5 eV lower.", "As a test of the program alone, VASP made r²SCAN+rVV10 single points on the same structures for 1099 steps of smaller fragments without spin. Its barriers differed from our DFT code's by a mean 0.004 eV (0.6% of their mean size), and by at most 0.03."], "outcome": "The top is a saddle that was converged on DFT's forces, with a negative curvature along its mode. DFT relaxations from its two sides gave the structures before and after it. Those could stop at 0.05 eV/Å, so either may be a shelf and no true minimum.", "top_above_the_reactants_eV": {"rev-vdW-DF2": 1.39, "r²SCAN+rVV10": 1.46, "optB88-vdW": 1.42, "RPBE": 1.37, "range": "0.09 eV, 6% of their mean size (0.07 eV without RPBE)"}, "reaction_energy_eV": {"rev-vdW-DF2": 0.74, "r²SCAN+rVV10": 0.62, "optB88-vdW": 0.74, "RPBE": 0.37, "range": "0.37 eV, 60% of their mean size (0.12 eV without RPBE)", "signs": "agree"}, "rates": {"about": "By transition-state theory, at kT/h over the highest in free energy of the top and the two sides, with no tunnelling, diffusion or count of equivalent paths. Where two fragments meet, a constant is per site, and is to be multiplied by both coverages. The adsorbate's atoms vibrate harmonically on a rigid slab, with imaginary modes and those under 50 cm⁻¹ raised to that, which understates the entropy of what is loosely bound.", "°C": [200, 300, 400], "forward": {"rev-vdW-DF2_zero_point_change_to_the_top_eV": -0.19, "rev-vdW-DF2_prefactor_over_the_top_at_300_°C_per_s": "1.1e+13", "log10_rate_constant_per_s": {"rev-vdW-DF2": [0.1, 2.5, 4.1], "r²SCAN+rVV10": [-0.6, 1.8, 3.6], "optB88-vdW": [-0.2, 2.2, 3.9], "RPBE": [0.4, 2.6, 4.3], "range": [1.0, 0.8, 0.7], "range_without_RPBE": [0.7, 0.7, 0.5]}}, "backward": {"rev-vdW-DF2_zero_point_change_to_the_top_eV": -0.07, "rev-vdW-DF2_prefactor_over_the_top_at_300_°C_per_s": "2.3e+12", "log10_rate_constant_per_s": {"rev-vdW-DF2": [6.1, 7.2, 8.0], "r²SCAN+rVV10": [4.1, 5.6, 6.6], "optB88-vdW": [5.9, 7.0, 7.8], "RPBE": [2.4, 4.2, 5.4], "range": [3.7, 3.0, 2.6], "range_without_RPBE": [2.0, 1.6, 1.4]}}}, "in_rev-vdW-DF2": {"apart": {"CH2CCHN*": "C to 1 Cu (×2); C to 1 Al and 1 Cu; N to 3 Al", "CH2CCN*": "C to 1 Cu; C to 1 Al and 1 Cu; N to 1 Al", "H*": "H to 1 Al and 1 Cu"}, "along_the_path": {"before": {"eV_against_the_top_on_the_structures_mesh": -1.17, "parting_C5–H6_Å": 1.1, "bonded": "C to 1 Al; C to 1 Al and 1 Cu; N to 3 Al"}, "top": {"eV_against_the_top_on_the_structures_mesh": 0.0, "parting_C5–H6_Å": 1.6, "bonded": "C to 1 Al (×2); C to 1 Al and 1 Cu; H to 1 Cu; N to 3 Al"}, "after": {"eV_against_the_top_on_the_structures_mesh": -0.55, "parting_C5–H6_Å": 2.82, "bonded": "C to 1 Al; C to 1 Al and 1 Cu; H to 1 Al and 1 Cu; N to 3 Al"}}, "at_the_top": {"bonds_to_the_slab_Å": {"C1–Al(s)": [2.02], "C4–Cu(s)": [2.07], "C4–Al(s)": [2.25], "C5–Al(s)": [2.5], "H6–Cu(s)": [1.72], "N7–Al(s)": [1.93, 2.03, 2.05]}, "own_bonds_Å": {"C1–H2": 1.1, "C1–H3": 1.09, "C1–C4": 1.47, "C4–C5": 1.32, "C5–N7": 1.35}, "bader_charge_e": -2.71, "bader_charges_e": {"C1": -0.52, "H2": 0.04, "H3": 0.03, "C4": -0.28, "C5": 0.18, "H6": -0.24, "N7": -1.92}, "work_function_eV": {"clean": 4.6, "with_it": 4.52}, "d_band_centre_of_the_bonded_atoms_when_clean_eV": -3.3, "largest_move_of_a_slab_atom_Å": 1.1, "wavenumbers_cm-1": "846i 173 212 262 313 363 404 445 481 614 698 737 883 950 962 1025 1166 1395 1619 2977 3076", "structure_Å": "C1 0.00 0.00 1.84; H2 -0.56 0.46 2.67; H3 1.06 -0.14 2.08; C4 -0.68 -1.13 1.18; C5 -1.91 -1.12 0.72; H6 -2.44 0.39 0.73; N7 -2.78 -1.74 -0.12; Al(s) -0.44 0.78 0.02; Cu(s) 0.38 -2.25 -0.20; Cu(s) -2.80 1.74 -0.27; Al(s) -1.75 -2.13 -1.82; Al(s) -4.10 -0.42 -0.58; Al(s) -3.80 -3.51 0.01"}}, "doubts": ["Some of these results are doubtful; see the notes after them."], "notes_on_the_results": {"doubts": ["CH2CCHN* moves an atom of the slab by 0.77 Å, so it doesn't simply lie on the face as that was cut.", "The top moves an atom of the slab by 1.1 Å, so it doesn't simply lie on the face as that was cut."]}, "run_times": ["a search for a fragment's poses with the learned potential PET-MAD (79 atoms): 982 s on 16 vCPUs (Intel Xeon).", "a search for a step's saddles with the learned potential PET-MAD (79 atoms): 658 s on 16 vCPUs (AMD EPYC).", "rev-vdW-DF2 search for a saddle and its ends in our DFT code, with the learned potential PET-MAD choosing the steps (79 atoms): 526 s on 16 vCPUs (Intel Xeon).", "rev-vdW-DF2 relaxation of a slab in our DFT code (72 atoms): 53 s on 16 vCPUs (Intel Xeon).", "rev-vdW-DF2 single point on a slab in our DFT code, with a search for lower electronic states, 3 runs (72 to 79 atoms): 18 to 380 s each on 16 vCPUs (AMD EPYC, Intel Xeon).", "r²SCAN+rVV10 single point on a slab in our DFT code, with a search for lower electronic states, 2 runs (72 to 79 atoms): 152 to 324 s each on 16 vCPUs (Intel Xeon).", "optB88-vdW single point on a slab in our DFT code, with a search for lower electronic states, 2 runs (72 to 79 atoms): 28 to 114 s each on 16 vCPUs (AMD EPYC, Intel Xeon).", "RPBE single point on a slab in our DFT code, with a search for lower electronic states, 2 runs (72 to 79 atoms): 21 to 152 s each on 16 vCPUs (AMD EPYC, Intel Xeon).", "searches for saddles and their ends with a learned potential, and not DFT (79 atoms): 26 s on one shared H100.", "rev-vdW-DF2 force constants of an adsorbate by finite differences in our DFT code, 2 runs (79 atoms): 191 to 283 s each on 16 vCPUs (AMD EPYC)."]}